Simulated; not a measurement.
{"formula": "RbNa2SmI6", "space_group": "R3", "property": "band gap's change with temperature", "method": {"name": "the non-adiabatic theory of Allen, Heine and Cardona, with r²SCAN's electrons and harmonic phonons from displaced atoms in a supercell", "program": "VASP 6.6.1, with our DFT code for the Born charges, the electronic permittivity and the expansion's effect on the gap; UPET 0.3.1 for the learned potentials; phonopy 4.13.0 to test the phonons; and our own scripts for the force constants, the longest polar waves, Fröhlich's estimate and the expansion", "known_error": "In our tests on tetrahedral group IV, III–V and II–VI semiconductors, 12 slopes near 300 K were typically 12% off measurement, mostly too gentle, and 15 zero-point shifts 40% off (most against the values in Miglio et al., arXiv:2011.12765), mostly too large in size, but other crystals may err far more: in LiH the method missed nearly all of the gap's measured fall from 0 to 300 K."}, "notes": ["Each shift, and each change of the cell, is from the static crystal, whose atoms are at rest. A band edge's shift is positive upward in energy. The edges' wave vectors are the ground state's, and a real or warm crystal may order its valleys otherwise. Excitons, spin–orbit coupling and the phonons' anharmonicity are left out.", "The thermal expansion is by the quasi-harmonic approximation to first order, in the learned potential PET-OMat, on a structure that the potential relaxed and DFT didn't. Its strains are put on the cell that is given, and DFT gives their effect on the gap.", "Such potentials' expansions are typically 10 to 20% off measurement, and sometimes far more, and they often err on which axis expands more.", "Of the learned potentials that we use for expansion, no other suits all its elements, to check it by.", "The phonons were calculated in one supercell, of 80 atoms and with one wave vector for its electrons, and interpolated to a mesh of 10×10×10, with a correction for longer polar waves.", "A broadening of the levels by 20 meV leaves the polar phonons' part of the slope unsure by about 20%, and usually too steep.", "The interpolation has the atoms' dipoles but not their quadrupoles, which overstates the piezoelectric coupling to sound, and can steepen the gap's fall by a few hundredths of a meV/K.", "With I, spin–orbit coupling can change an edge and its shift.", "Those runs hold the 4f electrons of Sm in the core.", "The vibrations are calculated without rVV10, in the cell that was relaxed with it.", "Fröhlich's binding, αħω, is what the field of the polar phonons alone would give a carrier at its band edge, and is only for comparison. Its mass is the square of the mean of √m over directions and over the edge's bands, a polar phonon's energy from the edge.", "A band edge's k is in the reciprocal vectors of the cell that is given.", "The remaining notes are on the crystal's structure and ground state.", "Sm is calculated as trivalent, with its 4f electrons held in the core, so their moment and levels are left out. Its PAW file is pslibrary's, regenerated with an added f projector that was set by agreement with VASP.", "Sm's empty 4f level may really lie below the conduction band, and narrow the gap.", "The gap in r²SCAN+rVV10 is usually too narrow, unless a real 4f level lies inside it.", "With spin–orbit coupling a gap in r²SCAN+rVV10 is usually too narrow, so it needn't be nearer the real one than the gap without.", "The ground state's values with spin–orbit coupling are our DFT code's without it, plus the changes that VASP finds in r²SCAN, since our DFT code can't add it with our PAW files that hold 4f electrons in the core."], "caution": "Some of these results are doubtful; see the notes after them.", "values": {"slope_at_300_K_meV_per_K": null, "zero_point_shift_meV": null, "shift_at_300_K_meV": null, "change_from_0_to_300_K_meV": null, "band_gap_at_300_K_in_r²SCAN+rVV10_eV": null, "by_vibrations_at_a_fixed_lattice": {"slope_at_300_K_meV_per_K": -1.65, "zero_point_shift_meV": -285, "shift_at_300_K_meV": -679}, "valence_edge_at_a_fixed_lattice": {"at": "Γ", "slope_at_300_K_meV_per_K": 1.07, "zero_point_shift_meV": 143, "shift_at_300_K_meV": 406}, "conduction_edge_at_a_fixed_lattice": {"at": "a point near k = (0.41, −0.07, 0.26)", "slope_at_300_K_meV_per_K": -0.58, "zero_point_shift_meV": -142, "shift_at_300_K_meV": -273}, "frohlich_coupling": {"hole": 6.5, "electron": 10}, "frohlich_binding_meV": {"hole": 111, "electron": 172}, "frohlich_mass_m_e": {"hole": 2.6, "electron": 6.2}, "mean_electronic_permittivity": 3.3, "mean_static_permittivity": 6.4, "mean_polar_phonon_meV": 17, "mean_phonon_meV": 10, "rms_displacement_along_one_axis_pm": {"Na": {"0 K": 8.1, "300 K": 20.5}, "Rb": {"0 K": 6.4, "300 K": 24.9}, "I": {"0 K": 5.5, "300 K": 21.6}, "Sm": {"0 K": 4.4, "300 K": 16.7}}}, "structure": {"cell": {"a": 8.094, "c": 22.183}, "sites": [["Rb", "3a", 0, 0, 0], ["Na", "3a", 0, 0, 0.1926], ["Na", "3a", 0, 0, 0.7086], ["Sm", "3a", 0, 0, 0.521], ["I", "9b", 0.01, 0.3404, 0.1141], ["I", "9b", 0.0758, 0.7323, 0.2759]], "relaxed_in": "r²SCAN+rVV10", "starting_structure": "a calculated one from the Alexandria database"}, "ground_state": {"method": "r²SCAN+rVV10", "program": "our DFT code", "energy_above_hull_meV_per_atom": 45, "band_gap_eV": 3.79, "band_gap_with_spin_orbit_eV": 3.43, "magnetic_order_without_4f_moments": "none"}, "notes_on_the_results": {"notes": ["The expansion changes the volume by +0.75% at 0 K and +4.46% at 300 K, by which temperature it has changed a by +0.44% and c by +3.54%.", "That would move the gap by +11 meV at 0 K and +22 meV at 300 K, with a slope of −0.073 meV/K.", "With that expansion the gap's shifts at 0 and 300 K would be −275 and −657 meV, with a slope of −1.722 meV/K. Those totals are too unsure to be among the values, and the shifts at a fixed lattice aren't those of a real crystal.", "Halving that mesh moves the shifts at 0 and 300 K by 13 and 6 meV, and the slope by 0.08 meV/K.", "Another valley lies close to the valence edge, and may shift differently.", "A hole couples so strongly that it may well trap itself, which this theory leaves out.", "An electron couples so strongly that it may well trap itself, which this theory leaves out.", "The conduction edge's shift was taken 0.07 Å⁻¹ from it, at the nearest point that the sums' meshes hold, which makes it less sure.", "Na, Rb and I move so far that anharmonicity, which is left out, probably matters at 300 K.", "In VASP's runs for the vibrations, the gap between the wave vectors of the ground state's edges is 3.81 eV before any shift.", "The remaining notes are on the crystal's structure and ground state.", "The ground state's band edges weren't searched for again with spin–orbit coupling, so its gap with that may be too wide."]}, "run_times": {"this_property": ["Our DFT code, r²SCAN single point (10 atoms, 25 k-points): 16 s on 4 vCPUs (Intel Xeon).", "Our DFT code, r²SCAN DFPT permittivity and Born charges with their ground state (10 atoms, 25 k-points, 72-point k-mesh for the field's response in a reduced basis): 92 s on 16 vCPUs (AMD EPYC).", "The learned potential PET-OMat, relaxation, and quasi-harmonic phonons in supercells (10-atom unit cell): 61 s on 4 vCPUs (AMD EPYC).", "Our DFT code, r²SCAN+rVV10 single point, 4 runs (10 atoms, 100 k-points): 16 to 17 s each on 4 vCPUs (AMD EPYC), summing to 67 s.", "Our DFT code, r²SCAN+rVV10 single point with band energies, 4 runs (10 atoms, 25 k-points): from 12 s (bands at 16 k-points) to 20 s (bands at 30 k-points) on 4 vCPUs (AMD EPYC), summing to 65 s.", "Our DFT code, r²SCAN+rVV10 single point with band energies, 2 runs (10 atoms, 25 k-points, bands at 32 k-points): 6 to 10 s each on 16 vCPUs."]}}